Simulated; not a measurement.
{"formula": "NaCdPO4", "space_group": "Pnma", "property": "refractive index and optical absorption", "method": {"name": "r²SCAN by independent particles, moved to HSE06's gap, without excitons, local fields, phonons or spin–orbit coupling", "program": "dft", "known_error": "In our tests on 54 crystals with direct gaps over 1.2 eV, it missed the refractive index measured below the gap by 3% on average, while Abbe numbers were about a quarter too high, and absorption near the edge was often only half the measured."}, "notes": ["The remaining notes are on the crystal's structure and ground state.", "The gap in r²SCAN is typically 20 to 30% too narrow, by our tests."], "values": {"refractive_index_at_long_wavelengths": 1.65, "electronic_permittivity": 2.71, "refractive_index_at_589_nm": 1.66, "refractive_index_at_589_nm_by_polarisation": {"along a": 1.67, "along b": 1.67, "along c": 1.65}, "birefringence_at_long_wavelengths": 0.012, "birefringence_at_589_nm": 0.014, "abbe_number": 60, "onset_of_direct_absorption_at_1_per_μm_eV": 5.96, "onset_above_band_gap_eV": 1.06, "onset_of_direct_absorption_at_10_per_μm_eV": 6.68, "direct_absorption_at_589_nm_per_μm": 0, "efficiency_of_an_ideal_solar_cell_0.5_μm_thick_by_direct_absorption_percent": 0.0}, "structure": {"cell": {"a": 10.859, "b": 6.512, "c": 5.042}, "sites": [["Na", "4a", 0, 0, 0], ["Cd", "4c", 0.2149, 0.25, 0.4824], ["P", "4c", 0.3975, 0.25, 0.9302], ["O", "4c", 0.0306, 0.25, 0.677], ["O", "4c", 0.3946, 0.25, 0.2339], ["O", "8d", 0.1698, 0.5615, 0.3064]], "relaxed_in": "r²SCAN", "starting_structure": "a measured one from the Crystallography Open Database"}, "ground_state": {"method": "r²SCAN", "program": "dft", "energy_above_hull_meV_per_atom": 0, "magnetic_order": "none"}, "notes_on_the_results": {"notes": ["Every transition is moved up by 1.15 eV, which makes the least direct gap 4.90 eV, as in HSE06. That is also its band gap.", "The transition across r²SCAN's least direct gap, at Γ, is forbidden or nearly so: its Kane energy 2|p|²/m is under 0.01 eV. The first transition at that point whose mean Kane energy is 1 eV or more lies 1.57 eV higher.", "Direct absorption that is under 1 per μm, but can still matter in a thick piece, begins at the least direct gap of 4.90 eV.", "Some polarisation reaches 1 per μm at 5.56 eV, and at 6.24 eV all of them do, a spread of 0.68 eV. By axis, it is first reached at 5.97 eV along a, 5.56 eV along b and 6.24 eV along c.", "Up to 12 eV, the mean ε₂, smoothed, has a peak of 1.6 at 7.6 eV.", "The onsets share the error of HSE06's gap. In our tests on crystals other than halides to which it gave 4 to 6 eV, HSE06 missed 14 measured band gaps by 0.4 eV on average, nearly always too narrow, and 28 edges of absorption by as much, either way.", "The remaining notes are on the crystal's structure and ground state.", "The crystal's relaxation began in space group Pna2_1 with 28 atoms in the primitive cell, and ended within 0.03 Å of the higher symmetry of space group Pnma."]}, "run_times": {"this_property": ["HSE06 single point with band energies (28 atoms, 18 k-points, bands at 6 k-points): 56 s on 16 vCPUs (AMD EPYC).", "r²SCAN single point with independent-particle optics, 2 runs (28 atoms, 48 k-points): 45 s (1 k-point for the optics, 47 empty bands) and 15 min (79 empty bands) on 4 vCPUs (AMD EPYC).", "Together these used 78 vCPU-minutes."]}}